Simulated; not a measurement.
{"formula": "TlYMgCl6", "space_group": "P-31c", "property": "band gap", "method": {"name": "HSE06, without phonons or spin–orbit coupling, but for the values that name the coupling", "program": "dft", "known_error": "In our tests on ten halides of Tl or Pb, HSE06 without spin–orbit coupling missed the measured gap by 0.3 eV on average, either way."}, "notes": ["The change that spin–orbit coupling makes to the gap is from HSE06 made self-consistent with it.", "In our tests on five halides of Tl or Pb, HSE06's gap with the coupling was 0.4 to 1.0 eV narrower than the measured one."], "values": {"band_gap_eV": 5.36, "gap_type": "direct", "valence_top_at": "Γ", "conduction_bottom_at": "Γ", "least_direct_gap_eV": 5.36, "band_gap_with_spin_orbit_eV": 5.09, "least_direct_gap_with_spin_orbit_eV": 5.09}, "structure": {"cell": {"a": 6.721, "c": 13.456}, "sites": [["Tl", "2b", 0, 0, 0], ["Y", "2c", "1/3", "2/3", 0.25], ["Mg", "2d", "2/3", "1/3", 0.25], ["Cl", "12i", 0.0146, 0.3828, 0.6408]], "relaxed_in": "r²SCAN+rVV10", "starting_structure": "a calculated one from the Alexandria database"}, "ground_state": {"method": "r²SCAN+rVV10", "program": "dft", "energy_above_hull_meV_per_atom": 34, "band_gap_eV": 4.68, "band_gap_with_spin_orbit_eV": 4.44, "magnetic_order": "none"}, "run_times": {"this_property": ["HSE06 single point with band energies, 2 runs (18 atoms, 12 k-points): 22 s (bands at 1 k-point) and 38 s (bands at 4 k-points) on 16 vCPUs (Intel Xeon).", "HSE06+SOC single point with band energies (18 atoms, 12 k-points, bands at 1 k-point): 81 s on 32 vCPUs (Intel Xeon).", "Together these used 59 vCPU-minutes."]}}